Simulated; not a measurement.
{"formula": "C20H10CoN12", "space_group": "P-1", "property": "dielectric response", "method": {"name": "r²SCAN+rVV10 finite displacements for the vibrations and the Born charges, by forces and Berry phases, and HSE06 perturbation theory for the electronic permittivity, at 0 K, in its magnetic order", "program": "dft", "known_error": "In our tests of this method on magnetic insulators in which HSE06 gave a value, most of them with a U, the electronic permittivity was typically 5% from the measured one (12 crystals, whose mean errors reached 10%), and the static one typically 7% (15, many measured at room temperature, whose mean errors reached 21%), but no tested crystal was molecular or hydrogen-bonded or was made of layers or chains."}, "notes": ["Perturbation theory here doesn't take r²SCAN with spin, so the electronic permittivity is HSE06's, on the same structure.", "Harmonic stretches of bonds to H lie several per cent above the real ones.", "Any group that turns in the real crystal, and would add to the static permittivity, is held here in one orientation.", "The indices and the reflectance, at normal incidence, hold well below the gap and above the vibrations, and the polarisability is by Clausius and Mossotti's relation. A single permittivity is a mean over directions, and the single index and the reflectance follow from the mean electronic permittivity. The principal indices are listed lowest first, and the birefringence is their spread.", "Tensors have x along a and y in the plane of a and b, and a Born tensor is that of the atom at its site's listed position, with a row for each direction of the field. An element's sites are numbered in the structure's order.", "The listed frequencies are harmonic, at Γ and transverse, with each degenerate set given once. Stability away from Γ wasn't calculated.", "The remaining notes are on the crystal's structure and ground state.", "Without a U, the gap in r²SCAN+rVV10 of a compound with moments on an open d shell can be several times too narrow.", "r²SCAN+rVV10 can choose the wrong magnetic order, or give one to a crystal that really has none."], "caution": "Some of these results are doubtful; see the notes after them.", "values": {"static_permittivity": 3.56, "electronic_permittivity": 2.89, "ionic_permittivity": 0.67, "refractive_index": 1.7, "principal_refractive_indices": [1.58, 1.68, 1.834], "birefringence": 0.254, "reflectance_below_the_gap": 0.067, "electronic_polarisability_Å3_per_formula_unit": 45.4, "static_permittivity_tensor": [[3.35, 0.09, -0.34], [0.09, 3.74, -0.22], [-0.34, -0.22, 3.6]], "electronic_permittivity_tensor": [[2.68, 0.07, -0.2], [0.07, 3.28, -0.19], [-0.2, -0.19, 2.73]], "born_charges_e": [{"site": "Co", "mean": 2.26, "tensor": [[2.19, -0.12, -0.2], [-0.11, 1.86, 0.71], [-0.23, 0.25, 2.72]]}, {"site": "C1", "mean": 0.03, "tensor": [[-0.13, 0.03, -0.11], [0.02, 0.13, 0.02], [-0.11, -0.06, 0.07]]}, {"site": "C2", "mean": -0.15, "tensor": [[-0.21, 0.06, -0.05], [0.09, -0.17, -0.24], [-0.06, -0.06, -0.08]]}, {"site": "C3", "mean": 0.02, "tensor": [[0.06, 0.01, 0.06], [0.03, 0.21, -0.05], [0.1, 0.13, -0.21]]}, {"site": "C4", "mean": -0.04, "tensor": [[-0.17, 0.01, -0.04], [-0.06, -0.06, 0.18], [-0.08, 0.06, 0.09]]}, {"site": "C5", "mean": 0.11, "tensor": [[0.1, 0.02, 0.09], [0.04, 0.42, 0], [0.09, -0.13, -0.18]]}, {"site": "C6", "mean": -0.02, "tensor": [[-0.12, 0, -0.08], [0.03, -0.01, -0.02], [-0.05, 0.07, 0.07]]}, {"site": "C7", "mean": 0.73, "tensor": [[1.62, -0.95, 0.41], [-0.79, 0.29, 0.09], [0.37, 0.06, 0.29]]}, {"site": "C8", "mean": 0.81, "tensor": [[1.6, 0.93, -0.7], [0.76, 0.32, -0.09], [-0.59, -0.16, 0.49]]}, {"site": "C9", "mean": 0.8, "tensor": [[-0.13, 0.05, 0.02], [-0.01, 1.8, -0.75], [0.03, -0.8, 0.75]]}, {"site": "C10", "mean": -0.88, "tensor": [[-1.25, -0.01, 0.11], [0.06, -0.93, 0.33], [0.03, 0.36, -0.46]]}, {"site": "N1", "mean": -0.47, "tensor": [[-0.48, -0.1, 0.1], [0.07, -0.01, -0.22], [0.19, 0.31, -0.91]]}, {"site": "N2", "mean": -0.1, "tensor": [[-0.13, -0.02, -0.36], [-0.09, -1.11, -0.04], [-0.43, -0.15, 0.94]]}, {"site": "N3", "mean": -0.79, "tensor": [[-1.19, 0.61, -0.21], [0.31, -0.62, -0.01], [-0.13, 0.05, -0.55]]}, {"site": "N4", "mean": -0.83, "tensor": [[-1.2, -0.56, 0.47], [-0.35, -0.64, 0.09], [0.31, 0.13, -0.64]]}, {"site": "N5", "mean": -0.6, "tensor": [[-0.24, 0, 0.37], [-0.19, -0.23, 0.5], [0.45, 0, -1.31]]}, {"site": "N6", "mean": -1.03, "tensor": [[-0.52, -0.08, 0.17], [-0.19, -1.42, 0.78], [0.25, 0.61, -1.16]]}, {"site": "H1", "mean": 0.11, "tensor": [[0.2, -0.05, 0.05], [-0.03, 0.12, 0.06], [0.06, 0.05, 0.02]]}, {"site": "H2", "mean": 0.17, "tensor": [[0.2, -0.04, 0.02], [-0.05, 0.17, 0.06], [0.04, 0.02, 0.13]]}, {"site": "H3", "mean": 0.08, "tensor": [[0.18, 0, 0.01], [0.04, -0.01, -0.11], [0.01, -0.09, 0.07]]}, {"site": "H4", "mean": 0.82, "tensor": [[0.55, 0.17, -0.31], [0.38, 0.69, -0.97], [-0.44, -0.6, 1.22]]}, {"site": "H5", "mean": 0.1, "tensor": [[0.16, -0.03, 0.08], [-0.01, 0.12, 0.04], [0.08, 0.06, 0.01]]}], "infrared_active_frequencies_cm-1": [56, 71, 82, 99, 123, 135, 149, 154, 177, 211, 226, 233, 235, 248, 273, 278, 306, 417, 430, 443, 472, 492, 553, 575, 590, 614, 628, 644, 678, 711, 761, 782, 799, 866, 885, 921, 958, 1016, 1017, 1047, 1142, 1154, 1169, 1240, 1265, 1289, 1293, 1301, 1327, 1419, 1445, 1492, 1540, 1622, 1651, 2242, 2247, 2303, 3126, 3176, 3195, 3197, 3209], "permittivity_that_each_adds": [0.0, 0.03, 0.01, 0.06, 0.06, 0.01, 0.01, 0.06, 0.02, 0.04, 0.03, 0.02, 0.08, 0.06, 0.01, 0.02, 0.01, 0.0, 0.0, 0.0, 0.0, 0.0, 0.0, 0.01, 0.0, 0.0, 0.0, 0.0, 0.0, 0.0, 0.02, 0.0, 0.0, 0.0, 0.01, 0.0, 0.0, 0.0, 0.0, 0.01, 0.0, 0.0, 0.0, 0.01, 0.0, 0.0, 0.0, 0.0, 0.0, 0.0, 0.0, 0.0, 0.0, 0.0, 0.0, 0.01, 0.01, 0.0, 0.03, 0.0, 0.0, 0.0, 0.0], "other_optical_frequencies_cm-1": [53, 64, 79, 86, 95, 107, 115, 124, 138, 147, 173, 196, 218, 234, 241, 285, 298, 404, 433, 439, 466, 487, 553, 582, 586, 614, 629, 644, 677, 716, 772, 783, 801, 867, 892, 922, 962, 1013, 1018, 1046, 1139, 1153, 1169, 1240, 1263, 1290, 1293, 1302, 1327, 1420, 1446, 1491, 1539, 1622, 1652, 2225, 2239, 2309, 3124, 3176, 3194, 3198, 3208], "highest_polar_longitudinal_frequency_cm-1": 3209}, "structure": {"cell": {"a": 7.148, "b": 7.852, "c": 9.207, "alpha": 75.11, "beta": 79.86, "gamma": 89.29}, "sites": [["Co", "1a", 0, 0, 0], ["C", "2i", 0.0591, 0.663, 0.7705], ["C", "2i", 0.1051, 0.5525, 0.6755], ["C", "2i", 0.1159, 0.8408, 0.7098], ["C", "2i", 0.2047, 0.6143, 0.5243], ["C", "2i", 0.2139, 0.9002, 0.5588], ["C", "2i", 0.261, 0.7892, 0.4623], ["C", "2i", 0.3136, 0.7219, 0.0957], ["C", "2i", 0.3507, 0.2741, 0.9229], ["C", "2i", 0.4601, 0.4523, 0.2061], ["C", "2i", 0.4762, 0.6312, 0.1289], ["N", "2i", 0.0987, 0.9841, 0.7705], ["N", "2i", 0.1784, 0.1227, 0.6673], ["N", "2i", 0.182, 0.8037, 0.0681], ["N", "2i", 0.2128, 0.1867, 0.9704], ["N", "2i", 0.2474, 0.0749, 0.5407], ["N", "2i", 0.4371, 0.3037, 0.2691], ["H", "2i", -0.0169, 0.6153, 0.8863], ["H", "2i", 0.0664, 0.4134, 0.717], ["H", "2i", 0.2372, 0.5204, 0.4561], ["H", "2i", 0.3185, 0.1657, 0.4453], ["H", "2i", 0.3375, 0.8383, 0.3467]], "relaxed_in": "r²SCAN+rVV10", "starting_structure": "a measured one from the Crystallography Open Database"}, "ground_state": {"method": "r²SCAN+rVV10", "program": "dft", "energy_above_hull_meV_per_atom": 325, "magnetic_order": "antiferromagnetic", "kind_of_order_is_decided_in_this_method": false}, "notes_on_the_results": {"notes": ["Of the 0.67 that the ions add to the mean permittivity, 0.08 comes from the vibration at 235 cm⁻¹ (kinetic energy 49% Co, 29% N and 22% C), 0.06 from that at 123 cm⁻¹ (50% C and 35% N) and 0.06 from that at 154 cm⁻¹ (56% N, 29% C and 14% Co). The polar vibrations' mean frequency, weighted by what each adds and taken over inverse squares, is 175 cm⁻¹. That leaves out those under 82 cm⁻¹, which together add only 0.03.", "The lowest optical vibration's kinetic energy is 68% C and 26% N, and the highest one's 91% H.", "Where the gap without exact exchange is narrow or closed, as it is here, HSE06's electronic permittivity can be far off.", "The structure's symmetry forbids piezoelectricity.", "For comparison, the crystal was relaxed again and calculated wholly in PBEsol, with a U of 3.32 eV on Co, without dispersion forces. Its volume there is 19.9% larger, and its space group is C2/m. Its gap on the k-mesh is then 2.20 eV. That gives a mean electronic permittivity of 2.69 and a static one of 3.29, with the lowest vibration at 38 cm⁻¹. That relaxation, and any run in PBEsol with phonons or Berry phases, count in this record's times, but not in its values.", "The remaining notes are on the crystal's structure and ground state.", "Its volume ends 6% smaller than in the measured structure from which it began. The calculation leaves out thermal and zero-point expansion.", "With one of its ions in another spin state, the crystal lies lower than in the state to which the values belong."]}, "run_times": {"this_property": ["r²SCAN+rVV10 finite-difference Γ-point phonons with their ground state (86 atoms, 3×3×3 k-mesh, spin-polarised): 3.5 h on 16 vCPUs (Intel Xeon).", "r²SCAN+rVV10 single point with Berry-phase polarisation, 130 runs (86 atoms, 4×4×4 k-mesh, spin-polarised): 97 s to 9.6 min each on 16 vCPUs, summing to 10 h.", "HSE06 single point (86 atoms, 12 k-points, spin-polarised): 5.6 min on 16 vCPUs (Intel Xeon).", "HSE06 DFPT permittivity and Born charges with their ground state (86 atoms, 12 k-points, further k-points of its own for the field's response, spin-polarised): 52 min on 32 vCPUs (Intel Xeon).", "PBEsol+U single point, 2 runs (86 atoms, 18 k-points, spin-polarised): 19 to 21 s each on 16 vCPUs (Intel Xeon).", "PBEsol+U search for the lowest filling of the orbitals (86 atoms, 4 k-points, spin-polarised, light settings): 17 s on 16 vCPUs (Intel Xeon).", "PBEsol+U relaxation, 3 runs (86 atoms, spin-polarised): from 40 s (12 k-points, 2 steps) to 2.4 min (48 k-points, 2 steps) on 16 vCPUs, summing to 4.5 min.", "PBEsol+U single point with band energies, 2 runs (86 atoms, 48 k-points, spin-polarised): 59 s (bands at 59 k-points) and 4.7 min (bands at 78 k-points) on 16 vCPUs.", "PBEsol+U DFPT Γ-point phonons, permittivity and Born charges with their ground state (86 atoms, 18 k-points, 32-point k-mesh for the field's response in a reduced basis, spin-polarised): 9.8 h on 32 vCPUs (Intel Xeon).", "Together these used 567 vCPU-hours."]}}